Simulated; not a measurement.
{"formula": "MgRuRhSi", "space_group": "F-43m", "property": "optical response and colour of a metal", "method": {"name": "r²SCAN", "program": "dft", "known_error": "In our tests on 21 metals, its reflectance near 633 nm missed the measured one by 4 percentage points in the median, but by 19 to 28 in copper, TiN and AuAl₂, and in an earlier test by 38 in VN."}, "notes": ["The spectrum is that of independent particles, without local fields or spin–orbit coupling. The free electrons' damping isn't calculated, but taken as 0.1 eV. The transitions between bands are smeared by 0.1 eV, and their lifetimes, which would smooth peaks and dips, are left out.", "A reflectance is a flat surface's at normal incidence, and the colour is that of its mirror reflection in daylight. They and ε are means over polarisations. The film is free-standing and has that mean ε, and the sunlight is AM1.5G. The sphere is far smaller than the wavelength, and a value for a range is a mean over photon energy. The dip is the lowest clear local minimum from 390 to 750 nm, and its place is only rough.", "The lowest plasmon is taken as the first energy at which ε₁ rises through zero with an ε₂ under 2, or under 5 if that zero is sharp. The strongest peak of energy loss can lie far higher. Over 8 eV ε₁ often grazes zero, so the plasmon can be many eV wide, and another zero could have counted. Its energy hasn't been tested against measurement."], "values": {"unscreened_plasma_energy_of_free_electrons_eV": 6.26, "lowest_plasmon_eV": 19.38, "interband_onset_eV": null, "reflectance_percent": {"450 nm": 41, "550 nm": 44, "633 nm": 41, "650 nm": 40}, "permittivity_at_633_nm": {"ε1": 4.9, "ε2": 12}, "dip_in_reflectance": {"wavelength_nm": 730, "reflectance_percent": 36}, "interband_ε2": {"0.5 eV": 28, "0.75 eV": 12, "1 eV": 6.1, "1.25 eV": 5.0, "1.5 eV": 6.1, "2 eV": 12, "3 eV": 12, "5 eV": 5.4}, "colour_CIELAB": {"L*": 72, "a*": -4, "b*": 2, "C*": 4}, "sunlight_absorbed_by_an_opaque_piece_percent": 44, "daylight_through_a_10_nm_film_percent": 32, "absorption_of_a_small_sphere_in_water_um2_per_um3": {"400 to 700 nm": 17, "700 to 1350 nm": 11}, "mean_interband_ε2_from_800_to_2500_nm": 9.6}, "structure": {"cell": {"a": 5.941}, "sites": [["Mg", "4a", 0, 0, 0], ["Ru", "4c", 0.25, 0.25, 0.25], ["Rh", "4d", 0.75, 0.75, 0.75], ["Si", "4b", 0.5, 0.5, 0.5]], "relaxed_in": "r²SCAN", "starting_structure": "a calculated one from the Open Quantum Materials Database"}, "ground_state": {"method": "r²SCAN", "program": "dft", "energy_above_hull_meV_per_atom": 16, "magnetic_order": "none"}, "notes_on_the_results": {"notes": ["The mean ε₁ first rises through zero at 1.59 eV, but with an ε₂ of 7.8 that is too damped to count as a plasmon. The lowest zero that is sharp, or has little loss, is the plasmon at 19.38 eV.", "Up to 8 eV, the mean ε₂ of the transitions between bands has local peaks of 14 at 2.3 eV and 10 at 6.2 eV. It is already over 1 at 0.3 eV, the lowest energy that is looked at, so no onset is given. A clear window, in which it stays under 1 just above the plasmon, is looked for only where the plasmon lies under 5 eV.", "Between 0.5 and 5 eV, a small sphere of it in water absorbs with its most prominent peak at 4.96 eV, where its cross-section for each volume is 67 μm² per μm³ and ε is 0.03 + 5.7i. The sphere's plasmon needs ε₁ near −3.5 and a small ε₂."]}, "run_times": {"this_property": ["r²SCAN single point with independent-particle optics (4 atoms, 10×10×10 k-mesh, 52 bands, k·p interpolation between the k-points): 25 s on 4 vCPUs (AMD EPYC)."]}}